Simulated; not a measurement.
{"compound": "Co(C9H15O2)3", "formula": "C27H45CoO6", "g_per_mol": 524.6, "ligands_with_charges_guessed_from_their_bond_lengths": {"C9H15O2": "CCCCC(C(C)=O)=C(C)[O-], bound by 2 O"}, "crystal": "The start is a measured structure (at 293 K, Cortijo et al., 2017, doi:10.1021/acs.inorgchem.6b03094; COD 4345632). As it's used here, it's in P-1 and is made of molecules, with 2 C27H45CoO6 in a primitive cell.", "method": "Plane-wave PAW DFT in VASP 6.6.1, at 520 eV, without spin–orbit coupling. rev-vdW-DF2 relaxed the crystal, with its cell and in its starting symmetry unless a mode at Γ proved clearly unstable, and the free molecule. r²SCAN-D4, r²SCAN+rVV10 and, in all but the dearest crystals, PBE0-D4 are single points on those structures. The compound is taken to stay this crystal and to evaporate whole: melting, other crystal forms, the loss of a ligand and decomposition weren't calculated, so a value doesn't show that it can be sublimed. Each molecule is in a cube that keeps it over 9 Å from its images, with a dipole correction. The crystal's k-mesh is 2×2×1 for its energies, in a primitive cell of 7.8×11.8×15.2 Å, and repeats over at least 10.5 Å for its relaxation. PBE0's exact exchange is cut off at 7 Å in both phases. No larger or smaller molecule was tried in the vapour. Every method shares rev-vdW-DF2's harmonic vibrations. The crystal has no thermal expansion or disorder, which overstates the entropy of sublimation and the pressure. The gas is ideal, with one conformer and any mirror image. Above its melting point the real pressure is the liquid's, which is lower. The vibrations come from finite differences, of 0.007 Å in the gas and 0.015 Å in the crystal, in a cell of 316 atoms at one k-point, with Phonopy and no dipole–dipole correction. Imaginary modes count as real, and none as under 8 cm⁻¹. By our own approximation, each group that can turn has a weak further spring, so that its entropy tends to a free rotor's and doesn't grow without limit.", "known_errors": ["In a check against measurements, rev-vdW-DF2 met our marks for enthalpies and temperatures, but missed our mark for changes between like compounds. They're mostly halides, carbonyls, cyclopentadienyls and β-diketonates, with no amide or alkoxide. Some vibrations, single points and gases' shapes were redone after its first scores.", "On 69 measured crystals the enthalpy's mean error was 13% in rev-vdW-DF2, 13% in r²SCAN-D4, 19% in r²SCAN+rVV10 and 11% in PBE0-D4, with biases of +8%, +3%, +17% and +3%. Part of that is the measurements', as two of one compound differ by 13% on average, in the 39 that have several. In rev-vdW-DF2 the change between 92 like pairs was off by 14 kJ/mol (81% of its mean size), with the right sign in 40 of the 53 changes of 10 kJ/mol or more.", "On 29, the kelvins at which a measured pressure is reached were off by 8%, 12%, 8% and 12%, in that order of methods, and the pressures by a mean 1.0, 1.6, 1.0 and 1.7 powers of ten. For the 16 metal-organics, hypothetical packings included, log10 of the calculated pressure over the measured one averaged +1.2, +1.9, +0.1 and +2.4, and 9 M(acac)3's entropies of sublimation were 12 to 20% too high, which r²SCAN+rVV10's high enthalpies offset.", "Hypothetical packings were off by 24% in 25 enthalpies and 15% in 6 temperatures, in rev-vdW-DF2. The worst temperature, ZrBr4's, was off by -44%.", "A second DFT program, our DFT code, repeated 44 early crystals' static energies on the same structures. It differed by a mean 1.5% in r²SCAN+rVV10, but was always lower in rev-vdW-DF2: by 4 to 7% for compounds with carbon, and by up to 18% for halides.", "In small crystals, 680 eV (six tested) or finer grids (five) moved the static energies by 0.6% at most. Another 3 Å on the least vacuum and the mesh's least repeat (eleven) moved them by up to 0.3%, or 2% in SbI3. A larger cell for the vibrations moved six crystals' entropies by up to 1.6%, and their lowest optical modes by up to 7%, but in 39 whose first cell had forces of over 0.04 eV/Å it moved the entropy by up to 6%, and in 17 of those a low mode by 10 to 58%. ", "For a random 30 early molecules of over 35 atoms, a longer search of the gas's shapes, from another seed, gained at most 0.6 kJ/mol (0.3% of the static energy). "], "spin": {"net_unpaired_electrons": "0", "about": "No other spin of the crystal's own molecule was calculated."}, "sublimation": [{"change": "Co(C9H15O2)3, crystal → Co(C9H15O2)3, gas", "static_energy_kJ_per_mol": {"rev-vdW-DF2": 202.0, "r²SCAN-D4": 179.6, "r²SCAN+rVV10": 209.1, "PBE0-D4": 167.2, "range": "41.9 kJ/mol, 22% of their mean size"}, "enthalpy_at_298_K_kJ_per_mol": {"rev-vdW-DF2": 197.9, "r²SCAN-D4": 175.5, "r²SCAN+rVV10": 205.0, "PBE0-D4": 163.1, "range": "41.9 kJ/mol, 23% of their mean size"}, "entropy_at_298_K_and_1_bar_J_per_mol_K": 317, "zero_point_change_kJ_per_mol": -6.1}], "vapour_pressure_over_the_crystal": {"°C": [25, 200, 250, 300], "log10_Pa": {"r²SCAN-D4": [-9.2, 2.1, 3.9, 5.4], "r²SCAN+rVV10": [-14.4, -1.2, 1.0, 2.7], "PBE0-D4": [-7.0, 3.5, 5.2, 6.5]}, "K_at_which_it_is_133_Pa_(1_Torr)": {"rev-vdW-DF2": 536, "r²SCAN-D4": 474, "r²SCAN+rVV10": 555, "PBE0-D4": 440, "range": "115 K, 23% of their mean size"}}, "parts_of_the_first_static_energy_kJ_per_mol": {"parting_the_rigid_molecules_in_rev-vdW-DF2": 221.3, "their_relaxing_in_the_gas_in_rev-vdW-DF2": -19.2, "the_D4_term_of_r²SCAN-D4": 117.2, "the_D4_term_of_PBE0-D4": 190.7}, "in_rev-vdW-DF2": {"mean_bonds_Å": {"measured": {"Co–O": 1.877}, "relaxed_crystal": {"Co–O": 1.88}, "gas": {"Co–O": 1.876}}, "crystal": {"density_g_per_cm3": 1.317, "short_contacts_between_molecules_Å": {"O···H": 2.31, "C···H": 2.64, "H···H": 2.17}, "lowest_optical_modes_at_Γ_cm-1": "26 33 36 40 43 49 49 50 53 59 60 62", "space_group": "P-1", "hall_symbol": "-P 1", "cell_Å_and_degrees": [7.762, 11.777, 15.188, 82.811, 77.08, 78.85], "fractional_sites": "Co 0.3318 0.0276 0.2530; O 0.3518 0.0539 0.1267; O 0.0839 0.0820 0.2824; O 0.3658 0.1811 0.2543; O 0.3212 0.9887 0.3773; O 0.2903 0.8765 0.2468; O 0.5832 0.9850 0.2326; C 0.2257 0.1104 0.0876; C 0.9916 0.1420 0.2261; C 0.3366 0.2337 0.3272; C 0.2905 0.0637 0.4363; C 0.4083 0.7840 0.2523; C 0.6684 0.8801 0.2405; C 0.0513 0.1597 0.1314; C 0.2873 0.1848 0.4171; C 0.5907 0.7786 0.2549; C 0.2798 0.1235 0.9856; C 0.8022 0.1901 0.2708; C 0.3664 0.3584 0.3080; C 0.2625 0.0082 0.5322; C 0.3361 0.6730 0.2549; C 0.8676 0.8739 0.2314; C 0.5520 0.3221 0.0201; C 0.7259 0.3856 0.4815; C 0.0985 0.4619 0.1219; C 0.9246 0.2290 0.0737; C 0.2299 0.2621 0.4950; C 0.7088 0.6621 0.2698; C 0.6991 0.2289 0.9744; C 0.9304 0.3617 0.4526; C 0.9600 0.5022 0.2055; C 0.8110 0.1572 0.0397; C 0.0241 0.2927 0.5261; C 0.8199 0.6064 0.1840; H 0.3080 0.2121 0.9631; H 0.1724 0.1111 0.9533; H 0.4012 0.0612 0.9617; H 0.7923 0.1863 0.3442; H 0.7078 0.1385 0.2572; H 0.7608 0.2804 0.2449; H 0.4195 0.3753 0.2351; H 0.4616 0.3758 0.3466; H 0.2400 0.4190 0.3272; H 0.1188 0.0218 0.5652; H 0.3356 0.0421 0.5747; H 0.3096 0.9143 0.5299; H 0.3334 0.6241 0.3218; H 0.4197 0.6161 0.2036; H 0.1987 0.6944 0.2431; H 0.9110 0.9489 0.1874; H 0.9473 0.7941 0.2035; H 0.9004 0.8785 0.2978; H 0.4664 0.2824 0.0793; H 0.6079 0.3891 0.0440; H 0.4656 0.3677 0.9734; H 0.6717 0.3043 0.5045; H 0.6634 0.4299 0.4251; H 0.6815 0.4424 0.5377; H 0.0327 0.4468 0.0682; H 0.1861 0.3802 0.1382; H 0.1836 0.5281 0.0935; H 0.8347 0.2989 0.1117; H 0.0020 0.2745 0.0144; H 0.2882 0.2203 0.5534; H 0.2842 0.3437 0.4759; H 0.8028 0.6724 0.3120; H 0.6271 0.5998 0.3111; H 0.7895 0.2698 0.9175; H 0.6388 0.1701 0.9439; H 0.9692 0.3133 0.3913; H 0.9795 0.4453 0.4329; H 0.8923 0.4297 0.2406; H 0.0296 0.5261 0.2548; H 0.7218 0.1177 0.0978; H 0.9010 0.0842 0.0048; H 0.9935 0.3431 0.5863; H 0.9671 0.2122 0.5490; H 0.8886 0.6718 0.1381; H 0.7309 0.5800 0.1454"}, "gas": {"Co(C9H15O2)3": {"search": "The learned potential OrbMol-v2 relaxed 56 shaken starts, with any groups turned, and no other isomer tried. DFT relaxed the shape that it has in the crystal's start, and the potential's lowest. The second ended lower, by 1.6 kJ/mol. It was then relaxed again from the form that DFT gave the same ligands on another metal, which lowered it by 2.8 kJ/mol.", "ligand_atoms_at_bonding_distance": "Co has 6 O", "dipole_D": 0.79, "symmetry_within_0.3_Å": {"symmetry_number": 1, "is_chiral": true}, "lowest_modes_cm-1": "9 21 25 34 42 43 56 59 60 68 80 85", "structure_Å": "Co 0.120 0.417 0.003; O 0.947 -0.735 -1.226; O 0.379 -0.710 1.482; O -1.489 -0.477 -0.367; O -0.651 1.656 1.184; O 1.791 1.174 0.387; O -0.282 1.560 -1.427; C 1.091 -1.997 -1.028; C 0.626 -1.968 1.386; C -2.535 -0.414 0.381; C -1.773 1.460 1.778; C 2.325 2.147 -0.262; C 0.491 2.486 -1.870; C 0.873 -2.681 0.191; C -2.701 0.426 1.503; C 1.764 2.829 -1.364; C 1.579 -2.728 -2.260; C 0.686 -2.661 2.730; C -3.641 -1.334 -0.088; C -2.077 2.508 2.826; C 3.676 2.549 0.288; C -0.108 3.245 -3.034; C -2.748 -5.134 -0.847; C -2.710 -2.770 4.678; C 5.156 4.054 -4.980; C 0.913 -4.196 0.247; C -3.886 0.240 2.430; C 2.559 3.928 -2.040; C -1.331 -4.574 -0.968; C -3.153 -2.027 3.418; C 4.259 4.553 -3.849; C -0.491 -4.835 0.283; C -3.539 -0.573 3.695; C 3.466 3.432 -3.178; H 1.804 -1.990 -3.039; H 0.806 -3.416 -2.637; H 2.480 -3.324 -2.050; H 0.511 -1.920 3.519; H 1.672 -3.129 2.884; H -0.070 -3.457 2.812; H -3.793 -2.163 0.621; H -3.359 -1.752 -1.062; H -4.599 -0.801 -0.183; H -2.175 2.057 3.825; H -3.023 3.027 2.606; H -1.259 3.238 2.844; H 3.621 3.548 0.751; H 4.443 2.592 -0.499; H 3.978 1.824 1.053; H -0.349 4.279 -2.737; H -1.031 2.743 -3.347; H 0.586 3.300 -3.885; H -2.735 -6.225 -0.692; H -3.276 -4.685 0.011; H -3.344 -4.930 -1.750; H -1.827 -2.287 5.129; H -2.446 -3.817 4.461; H -3.508 -2.777 5.438; H 5.884 3.314 -4.611; H 5.721 4.876 -5.445; H 4.562 3.568 -5.770; H 1.457 -4.599 -0.620; H 1.479 -4.534 1.131; H -4.292 1.217 2.739; H -4.711 -0.266 1.905; H 1.878 4.697 -2.441; H 3.180 4.458 -1.299; H -1.376 -3.486 -1.152; H -0.830 -5.022 -1.845; H -2.338 -2.047 2.672; H -4.013 -2.552 2.962; H 4.872 5.069 -3.087; H 3.556 5.312 -4.238; H -1.046 -4.451 1.160; H -0.390 -5.926 0.437; H -4.399 -0.551 4.390; H -2.700 -0.083 4.224; H 2.852 2.909 -3.934; H 4.163 2.669 -2.785"}}}, "doubts": ["Some of these results are doubtful; see the notes after them."], "notes_on_the_results": {"doubts": ["One k-point may be too few for the crystal's vibrations (its gap is 2.0 eV, and their cell has forces of up to 0.06 eV/Å), so the entropy and its lowest modes are less sure.", "Free Co(C9H15O2)3 has 1 mode under 15 cm⁻¹ in size. Unless it's only a group's turning, such a mode swings too far in the harmonic model, and each may overstate the pressure two to four times."]}, "run_times": ["r²SCAN single point on a molecule, to choose its spin, in VASP (79 atoms): 99 s on 32 vCPUs (AMD EPYC).", "rev-vdW-DF2 relaxation of a crystal and its cell in VASP (158 atoms): 2,836 s on 16 vCPUs (AMD EPYC).", "rev-vdW-DF2 force constants of a crystal by finite differences in VASP, 54 runs (316 atoms): 2,527 to 7,876 s each on 32 vCPUs (AMD EPYC, Intel Xeon).", "phonons and free energies from the force constants, in Phonopy, 2 runs (158 atoms): 7 s each on 4 vCPUs (AMD EPYC, Intel Xeon).", "single points on a crystal, up to r²SCAN+rVV10, in VASP (158 atoms): 1,051 s on 16 vCPUs (Intel Xeon).", "single points on a crystal, up to PBE0, in VASP (158 atoms): 4,411 s on 32 vCPUs (AMD EPYC).", "rev-vdW-DF2 single point on a molecule in its crystal's shape, in VASP (79 atoms): 466 s on 32 vCPUs (AMD EPYC).", "a search of a molecule's shapes, with the learned potential OrbMol-v2 (79 atoms): 577 s on 8 vCPUs (Intel Xeon).", "rev-vdW-DF2 relaxation of a molecule in VASP, 3 runs (79 atoms): 1,419 to 3,723 s each on 32 vCPUs (AMD EPYC, Intel Xeon).", "rev-vdW-DF2 force constants of a molecule by finite differences in VASP, 20 runs (79 atoms): 1,660 to 4,369 s each on 32 vCPUs (AMD EPYC, Intel Xeon).", "single points on a molecule, up to r²SCAN+rVV10, in VASP (79 atoms): 2,551 s on 32 vCPUs (Intel Xeon).", "single points on a molecule, up to PBE0, in VASP (79 atoms): 1,157 s on 32 vCPUs (AMD EPYC)."]}